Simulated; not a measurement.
{"formula": "Pd2In2Sn", "space_group": "Pmmn", "property": "optical response and colour of a metal", "method": {"name": "r²SCAN", "program": "dft", "known_error": "In our tests on 21 metals, its reflectance near 633 nm missed the measured one by 4 percentage points in the median, but by 19 to 28 in copper, TiN and AuAl₂, and in an earlier test by 38 in VN."}, "notes": ["The spectrum is that of independent particles, without local fields or spin–orbit coupling. The free electrons' damping isn't calculated, but taken as 0.1 eV. The transitions between bands are smeared by 0.1 eV, and their lifetimes, which would smooth peaks and dips, are left out.", "A reflectance is a flat surface's at normal incidence, and the colour is that of its mirror reflection in daylight. They and ε are means over polarisations. The film is free-standing and has that mean ε, and the sunlight is AM1.5G. The sphere is far smaller than the wavelength, and a value for a range is a mean over photon energy. The dip is the lowest clear local minimum from 390 to 750 nm, and its place is only rough.", "The lowest plasmon is taken as the first energy at which ε₁ rises through zero with an ε₂ under 2, or under 5 if that zero is sharp. The strongest peak of energy loss can lie far higher. Over 8 eV ε₁ often grazes zero, so the plasmon can be many eV wide, and another zero could have counted. Its energy hasn't been tested against measurement."], "structure": {"origin_choice": 2, "cell": {"a": 4.568, "b": 4.59, "c": 9.704}, "sites": [["Pd", "2a", 0.25, 0.25, 0.0018], ["Pd", "2a", 0.25, 0.25, 0.6664], ["In", "2b", 0.25, 0.75, 0.502], ["In", "2b", 0.25, 0.75, 0.8243], ["Sn", "2b", 0.25, 0.75, 0.1729]], "relaxed_in": "r²SCAN", "starting_structure": "a calculated one from the Alexandria database"}, "values": {"unscreened_plasma_energy_of_free_electrons_eV": 5.84, "least_unscreened_plasma_energy_over_polarisations_eV": 4.69, "polarisation_of_plasmon_and_onset": "along a", "lowest_plasmon_eV": 12.32, "interband_onset_eV": null, "reflectance_percent": {"450 nm": 63, "550 nm": 61, "633 nm": 65, "650 nm": 65}, "permittivity_at_633_nm": {"ε1": -9.8, "ε2": 20}, "dip_in_reflectance": {"wavelength_nm": 500, "reflectance_percent": 60}, "interband_ε2": {"0.5 eV": 49, "0.75 eV": 38, "1 eV": 30, "1.25 eV": 30, "1.5 eV": 28, "2 eV": 19, "3 eV": 11, "5 eV": 6.5}, "plasmonic_quality_−ε1/ε2_at_633_nm": 0.49, "colour_CIELAB": {"L*": 83, "a*": 3, "b*": 0, "C*": 3}, "sunlight_absorbed_by_an_opaque_piece_percent": 32, "daylight_through_a_10_nm_film_percent": 23, "width_of_hyperbolic_range_eV": 0.0, "absorption_of_a_small_sphere_in_water_um2_per_um3": {"400 to 700 nm": 16, "700 to 1350 nm": 4.4}, "mean_interband_ε2_from_800_to_2500_nm": 34}, "ground_state": {"method": "r²SCAN", "program": "dft", "energy_above_hull_meV_per_atom": 50, "magnetic_order": "none"}, "notes_on_the_results": {"notes": ["The free electrons' plasma energy is 5.84 eV (6.4 along a, 6.3 along b and 4.7 along c). The plasmon is given for light polarised along a, where the crystal conducts best. With the transitions between bands, the lowest plasmon lies at 12.32 eV, where that polarisation's ε₁ rises through zero and ε₂, with the free electrons' part, is 0.92.", "Up to 8 eV, the mean ε₂ of the transitions between bands has a local peak of 6.7 at 4.6 eV. For light polarised along a, the ε₂ of the transitions between bands is already over 1 at 0.3 eV, the lowest energy that is looked at, so no onset is given. A clear window, in which it stays under 1 just above the plasmon, is looked for only where the plasmon lies under 5 eV.", "At 633 nm, depending on the polarisation, it reflects 66% along a, 64% along b and 65% along c, a contrast of 2 points.", "Between 0.5 and 5 eV, a small sphere of it in water absorbs with its most prominent peak at 3.84 eV, where its cross-section for each volume is 73 μm² per μm³ and ε is −2.7 + 5.4i for the polarisation that absorbs most. The sphere's plasmon needs ε₁ near −3.5 and a small ε₂."]}, "run_times": {"this_property": ["r²SCAN single point with independent-particle optics (10 atoms, 294 k-points, 147-point k-mesh for the optics, 157 bands, k·p interpolation between the k-points): 77 s on 4 vCPUs (AMD EPYC)."]}}